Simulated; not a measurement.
{"formula": "RbMoO3(IO3)", "space_group": "Pna2_1", "property": "Bader charges", "method": {"name": "r²SCAN, with Bader's analysis of the density", "program": "our DFT code", "known_error": "In our tests on over 100 crystals, our DFT code's and VASP's mean charges of an element differed by 0.01 e in the median, and by about 0.3 e at most, in perchlorates, where our DFT code's match a calculation with all the electrons."}, "notes": ["Sites are numbered by element in the order of the structure's list, and are given only where an element's atoms differ by 0.05 e or more.", "A Bader charge is not an oxidation state: in a salt it's usually smaller, and in an alloy it also counts how the atoms share the space.", "Our own script averages the atoms' charges, and gives any maximum of the density on a bond between two like atoms of a non-metal or metalloid to those atoms.", "The values leave out spin–orbit coupling.", "The remaining notes are on the crystal's structure and ground state.", "The gap in r²SCAN is typically 20 to 30% too narrow, by our tests."], "values": {"mean_charges_e": {"Rb": 0.91, "Mo": 2.8, "I": 2.72, "O": -1.07}, "charges_of_unlike_sites_e": {"O1": -1.12, "O2": -1.16, "O3": -0.9, "O4": -1.16, "O5": -0.92, "O6": -1.17}, "mean_basin_volumes_Å3": {"Rb": 27.7, "Mo": 9.1, "I": 15.2, "O": 15.8}}, "structure": {"cell": {"a": 7.744, "b": 10.315, "c": 7.38}, "sites": [["Rb", "4a", 0.0198, 0.1193, 0], ["Mo", "4a", 0.0073, 0.4697, 0.2326], ["I", "4a", 0.2219, 0.7407, 0.0678], ["O", "4a", 0.0611, 0.5183, 0.9744], ["O", "4a", 0.0717, 0.1556, 0.5623], ["O", "4a", 0.1319, 0.6516, 0.6687], ["O", "4a", 0.1359, 0.6596, 0.2705], ["O", "4a", 0.2016, 0.3916, 0.2653], ["O", "4a", 0.2193, 0.39, 0.684]], "relaxed_in": "r²SCAN", "starting_structure": "a measured one from the Crystallography Open Database"}, "ground_state": {"method": "r²SCAN", "program": "our DFT code", "energy_above_hull_meV_per_atom": 0, "magnetic_order": "none"}, "run_times": {"this_property": ["Our DFT code, r²SCAN single point with Bader charges (36 atoms, 72 k-points): 33 s on 16 vCPUs (AMD EPYC)."]}}